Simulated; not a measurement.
{"formula": "BiCdI", "space_group": "P2_1/m", "property": "band gap", "method": {"name": "HSE06, without phonons or spin–orbit coupling, but for the values that name the coupling", "program": "dft", "known_error": "In our tests on 56 compounds of Tl, Pb or Bi, HSE06 without spin–orbit coupling missed the measured gap by 0.5 eV on average, and was usually too wide."}, "notes": ["HSE06's band edges were sought on its k-mesh, at points where the ground state's bands lie at or near their edges, and where its own levels pointed to a narrower gap. So a place that symmetry doesn't fix is usually taken from those bands, and is only rough.", "The change that spin–orbit coupling makes to the gap is from HSE06 made self-consistent with it.", "In our tests on 16 gaps under 4 eV, HSE06 with the coupling was 0.2 eV narrower than measured on average, and it can be 1 eV narrower in an ionic crystal.", "Coordinates of k are in the reciprocal axes of the conventional cell.", "The remaining notes are on the crystal's structure and ground state.", "The ground state's two gaps alone don't show whether spin–orbit coupling has inverted the bands."], "caution": "Some of these results are doubtful; see the notes after them.", "structure": {"cell": {"a": 5.231, "b": 4.407, "c": 9.543, "beta": 103.4}, "sites": [["Bi", "2e", 0.1991, 0.25, 0.0526], ["Cd", "2e", 0.0378, 0.25, 0.3138], ["I", "2e", 0.3125, 0.25, 0.6252]], "relaxed_in": "r²SCAN+rVV10", "starting_structure": "a calculated one from the Alexandria database"}, "values": {"band_gap_eV": 1.13, "gap_type": "indirect", "valence_top_at": "near k = (0.46, 0, −0.15)", "conduction_bottom_at": "near k = (0.27, 0, 0.15)", "least_direct_gap_eV": 1.36, "least_direct_gap_at": "near k = (0.43, 0, −0.16)", "band_gap_with_spin_orbit_eV": 0.73, "least_direct_gap_with_spin_orbit_eV": 0.79}, "ground_state": {"method": "r²SCAN+rVV10", "program": "dft", "energy_above_hull_meV_per_atom": 41, "band_gap_eV": 0.95, "band_gap_with_spin_orbit_eV": 0.62, "magnetic_order": "none"}, "notes_on_the_results": {"notes": ["At their nearest, the two edges' k-points lie 0.27 Å⁻¹ apart.", "In so narrow a gap the coupling may have inverted the bands, which this calculation doesn't check."]}, "run_times": {"this_property": ["HSE06 single point with band energies, 3 runs (6 atoms, bands at 7 k-points): from 20 s (50 k-points) to 28 s (80 k-points) on 16 vCPUs (Intel Xeon), summing to 72 s.", "HSE06+SOC single point with band energies (6 atoms, 50 k-points, bands at 5 k-points): 5.2 min on 16 vCPUs (Intel Xeon).", "Together these used 1.7 vCPU-hours."]}}